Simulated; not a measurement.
{"property": "core-level binding energies and their shifts (XPS)", "surface": "bare Rh(111)", "series": ["Core levels after adsorption of compounds of Ru on bare Rh(111), changing the ligands", "Core levels after adsorption of Ru(EtCp)2 on the close-packed faces of bare metals, changing the metal"], "slab": "The slab was cut from the bulk crystal, with 4 atomic layers. The lowest 2 are held at the bulk's places. Here its cell has 64 Rh, Ru, 14 C and 18 H in all, on 0.99 nm², which makes 1.01 of the added species per nm².", "definition": "A binding energy is the energy that takes one electron out of that atom's core shell, with the other electrons relaxed and the nuclei held, as in the main line of an X-ray photoelectron spectrum (XPS). It counts from the Fermi level. For a shift from a gas, the clean face's work function is added. A shift is this line less the other, so that a positive one is a higher binding energy. Its initial-state part is the change in the depth of the shell's Kohn–Sham level without a hole, and its final-state part is the rest, which is negative where the hole is better screened. Satellites, multiplets and vibrations are left out.", "method": "Plane-wave PAW DFT in VASP 6.6.1, in r²SCAN, RPBE and PBEsol, all on that one structure, with a cutoff of 450 eV, real-space projectors, Gaussian smearing of 0.15 eV, a Γ-centred 3×3 mesh, and the Coulomb kernel cut off across the vacuum. The PAW files are Rh, Ru, C and H. Each energy is the difference of two self-consistent total energies, with and without the hole (ΔSCF). The hole is spherical and has no spin, and the rest of the core is frozen. The runs have no spin. The electron goes to the Fermi level. Our own classical correction, for a charge and its mirror image with the calculated dipole, takes out the repulsion of the hole's periodic images. Charges are Bader's, from critic2, and count the hole's own. They're only a rough guide to a shift, since a hole makes its atom's basin swell, and the border between two atoms of one element moves easily. So a species' gain of Bader electrons overstates what the hole draws from the slab, most of all where its atom is bonded to the surface. A bond here is a distance within about 0.4 Å of the sum of two covalent radii.", "scale": "The calculation gives only differences, so each functional is made to match one measured line of each element, which no shift depends on: Ru 3d5/2 at 280 eV from the Fermi level in ruthenium (as given by the X-Ray Data Booklet); C 1s at 290.84 eV in CH4 gas (as given by Wang and Chong, 2025); Rh 3d5/2 at 307.2 eV from the Fermi level in rhodium (as given by the X-Ray Data Booklet).", "known_errors": "Our lab check was on faces of metals, clean and with atoms or small molecules. r²SCAN missed 19 measured shifts of the substrate's own top atoms by 0.07 eV on average, or 20% of their mean size (RPBE by 0.06 eV and PBEsol by 0.06 eV), and by 0.1 at most, and had the right sign in 15 of the 15 of 0.2 eV or more. It missed 34 binding energies by 0.20 eV on average, or 0.05% (RPBE by 0.26 eV and PBEsol by 0.27 eV), and by 0.7 at most. In a change of those from one species or surface to another it missed by 0.29 eV, or 23% of the changes' mean size. That met our own marks. It had no case like this one, with such a species on this sort of substrate, so these values' errors may be larger. A transition metal's own line in a compound is less sure: r²SCAN missed 6 measured shifts of Ti, Cr, Fe and Co between gases by 0.45 eV on average, or 18% (HSE06 by 0.30 eV). The scale of Ru is set in a metallic crystal, and carries over to other materials less well. On such scales r²SCAN's binding energies of gases were off from measurements by -0.1 to +0.1 eV for Sn, -1.2 to -0.3 eV for Ti, -1.1 to -0.3 eV for Cr, +0.3 to +0.4 eV for Fe and +0.2 to +0.9 eV for Co (at most 0.3%), and no other element was tested. A distance between such a line and another element's has that error too, and shifts between like compounds should be surer. On the molecules by which we chose the PAW files, r²SCAN's shifts differed on average from those of all-electron PySCF, whose whole core relaxes, by 0.34 eV for Ru (5%; 3 molecules; 0.07 eV in the final-state part alone) and 0.05 eV for C (1%; 10 molecules; 0.03 eV in the final-state part alone). No all-electron calculation has tested the frozen core of Rh. In tests on Al, Cu or Ru, a line moved by 0.02 eV on average and 0.07 at most with the holes twice as far apart, at the same coverage (6 holes, in PBEsol); by 0.01 eV on average and 0.02 at most with a finer k-mesh (6 holes, in PBEsol); by 0.04 eV on average and 0.14 at most with a cutoff of 600 eV and exact projectors (6 holes, in r²SCAN). At the top of a tall species the holes' distance moved one by 0.11 eV. No thicker slab of a metal was tested. No shift of a surface species from a free molecule was checked against measurements, and such a one also has the error of the face's vacuum level. The lines are for this coverage, and include the field of the species in the other cells. In three PBEsol tests outside metals, a quarter of the coverage moved a line by 0.14 to 0.37 eV, or 14 to 27% of the species' change to the vacuum level. A line also depends on its structure: bonds 0.02 Å shorter moved one molecule's Hf 4f by 0.22 eV.", "doubts_on_the_structure": ["It counts as whole, but has 4 Ru–C bonds stretched by over 18%, and so has gone part of the way to a reaction."], "substrate": {"about": "Its own lines are of a hole in a supercell of 64 atoms of the bulk crystal, at the slab's calculated lattice. The scales' crystals have lattices of their own, so even a pure metal's line can differ a little from the one that sets its scale.", "binding_energy_eV": {"Rh 3d5/2": {"r²SCAN": 307.22, "RPBE": 307.22, "PBEsol": 307.22}}, "clean_face's_work_function_eV": {"r²SCAN": 5.14, "RPBE": 4.97, "PBEsol": 5.29}, "work_function_with_the_species_in_r²SCAN_eV": 3.44}, "lines": [{"line": "Ru 3d5/2", "atom": "Ru1", "which_is": "Ru in Ru(EtCp)2, bonded to H and 6 C, and to 3 Rh of the surface", "atoms_like_it_with_itself": 1, "bond_lengths_ang": {"H": [1.9], "C": [2.17, 2.17, 2.17, 2.18, 2.21, 2.51], "surface Rh": [2.6, 2.62, 2.68]}, "height_over_the_clean_face's_outermost_heavy_atom_ang": 2.2, "binding_energy_eV": {"r²SCAN": 279.67, "RPBE": 279.65, "PBEsol": 279.65}, "shifts": [{"from": "free Ru(EtCp)2's Ru bonded to 10 C", "eV": {"r²SCAN": -0.68, "RPBE": -0.75, "PBEsol": -0.49}, "initial-state_part_in_r²SCAN_eV": 2.3, "final-state_part_in_r²SCAN_eV": -2.98}], "in_r²SCAN": {"bader_charge_without_and_with_the_hole_e": [0.46, 0.15], "species'_gain_of_bader_electrons_with_the_hole": 1.1, "correction_for_the_hole's_images_already_included_eV": 0.0}}, {"line": "C 1s", "atom": "C2", "which_is": "C in Ru(EtCp)2, bonded to H, 2 C and Ru, and to Rh of the surface", "atoms_like_it_with_itself": 1, "bond_lengths_ang": {"H": [1.14], "C": [1.48, 1.49], "Ru": [2.51], "surface Rh": [2.07]}, "height_over_the_clean_face's_outermost_heavy_atom_ang": 2.1, "binding_energy_eV": {"r²SCAN": 284.15, "RPBE": 284.21, "PBEsol": 284.32}, "shifts": [{"from": "free Ru(EtCp)2's C bonded to H, 2 C and Ru (the one at 289.88 eV in r²SCAN, 1.43, 1.43 and 2.18 Å from its heavy neighbours)", "eV": {"r²SCAN": -0.59, "RPBE": -0.63, "PBEsol": -0.39}, "initial-state_part_in_r²SCAN_eV": 2.04, "final-state_part_in_r²SCAN_eV": -2.63}], "in_r²SCAN": {"bader_charge_without_and_with_the_hole_e": [-0.17, -1.08], "species'_gain_of_bader_electrons_with_the_hole": 0.96, "correction_for_the_hole's_images_already_included_eV": 0.0}}, {"line": "C 1s", "atom": "C3", "which_is": "C in Ru(EtCp)2, bonded to H and 2 C, and to Rh of the surface", "atoms_like_it_with_itself": 3, "bond_lengths_ang": {"H": [1.08], "C": [1.43, 1.49], "surface Rh": [2.13]}, "height_over_the_clean_face's_outermost_heavy_atom_ang": 2.1, "binding_energy_eV": {"r²SCAN": 284.13, "RPBE": 284.16, "PBEsol": 284.25}, "shifts": [{"from": "free Ru(EtCp)2's C bonded to H, 2 C and Ru (the one at 289.86 eV in r²SCAN, 1.43, 1.43 and 2.18 Å from its heavy neighbours)", "eV": {"r²SCAN": -0.59, "RPBE": -0.66, "PBEsol": -0.46}, "initial-state_part_in_r²SCAN_eV": 1.83, "final-state_part_in_r²SCAN_eV": -2.42}], "in_r²SCAN": {"bader_charge_without_and_with_the_hole_e": [-0.08, -1.15], "species'_gain_of_bader_electrons_with_the_hole": 0.9, "range_of_the_like_atoms'_initial-state_shifts_from_this_one_eV": [-0.04, 0.06], "correction_for_the_hole's_images_already_included_eV": 0.0}}, {"line": "C 1s", "atom": "C4", "which_is": "C in Ru(EtCp)2, bonded to 3 C, and to Rh of the surface", "atoms_like_it_with_itself": 1, "bond_lengths_ang": {"C": [1.43, 1.48, 1.51], "surface Rh": [2.19]}, "height_over_the_clean_face's_outermost_heavy_atom_ang": 2.2, "binding_energy_eV": {"r²SCAN": 284.33, "RPBE": 284.35, "PBEsol": 284.47}, "shifts": [{"from": "free Ru(EtCp)2's C bonded to 3 C and Ru", "eV": {"r²SCAN": -0.49, "RPBE": -0.57, "PBEsol": -0.37}, "initial-state_part_in_r²SCAN_eV": 1.88, "final-state_part_in_r²SCAN_eV": -2.37}], "in_r²SCAN": {"bader_charge_without_and_with_the_hole_e": [-0.06, -1.11], "species'_gain_of_bader_electrons_with_the_hole": 0.91, "correction_for_the_hole's_images_already_included_eV": 0.0}}, {"line": "C 1s", "atom": "C5", "which_is": "C in Ru(EtCp)2, bonded to H, 2 C and Ru", "atoms_like_it_with_itself": 4, "bond_lengths_ang": {"H": [1.08], "C": [1.43, 1.43], "Ru": [2.17]}, "height_over_the_clean_face's_outermost_heavy_atom_ang": 3.7, "binding_energy_eV": {"r²SCAN": 284.67, "RPBE": 284.63, "PBEsol": 284.7}, "shifts": [{"from": "free Ru(EtCp)2's C bonded to H, 2 C and Ru (the one at 289.87 eV in r²SCAN, 1.43, 1.43 and 2.18 Å from its heavy neighbours)", "eV": {"r²SCAN": -0.07, "RPBE": -0.2, "PBEsol": -0.02}, "initial-state_part_in_r²SCAN_eV": 2.1, "final-state_part_in_r²SCAN_eV": -2.17}], "in_r²SCAN": {"bader_charge_without_and_with_the_hole_e": [-0.08, -1.23], "species'_gain_of_bader_electrons_with_the_hole": 0.86, "range_of_the_like_atoms'_initial-state_shifts_from_this_one_eV": [0.0, 0.06], "correction_for_the_hole's_images_already_included_eV": -0.01}}, {"line": "C 1s", "atom": "C6", "which_is": "C in Ru(EtCp)2, bonded to 3 C and Ru", "atoms_like_it_with_itself": 1, "bond_lengths_ang": {"C": [1.43, 1.44, 1.5], "Ru": [2.21]}, "height_over_the_clean_face's_outermost_heavy_atom_ang": 4.0, "doubt": "The hole draws much of an electron from the slab, although it lies over 4 Å above the surface. That state may be weak in a spectrum, whose main line would then lie higher.", "binding_energy_eV": {"r²SCAN": 284.7, "RPBE": 284.67, "PBEsol": 284.79}, "shifts": [{"from": "free Ru(EtCp)2's C bonded to 3 C and Ru", "eV": {"r²SCAN": -0.12, "RPBE": -0.24, "PBEsol": -0.05}, "initial-state_part_in_r²SCAN_eV": 2.1, "final-state_part_in_r²SCAN_eV": -2.22}], "in_r²SCAN": {"bader_charge_without_and_with_the_hole_e": [-0.07, -1.21], "species'_gain_of_bader_electrons_with_the_hole": 0.87, "correction_for_the_hole's_images_already_included_eV": -0.02}}, {"line": "C 1s", "atom": "C7", "which_is": "C in Ru(EtCp)2, bonded to 2 H and 2 C", "atoms_like_it_with_itself": 2, "bond_lengths_ang": {"H": [1.1, 1.1], "C": [1.51, 1.53]}, "height_over_the_clean_face's_outermost_heavy_atom_ang": 2.9, "binding_energy_eV": {"r²SCAN": 284.83, "RPBE": 284.81, "PBEsol": 284.76}, "shifts": [{"from": "free Ru(EtCp)2's C bonded to 2 H and 2 C", "eV": {"r²SCAN": -0.47, "RPBE": -0.58, "PBEsol": -0.43}, "initial-state_part_in_r²SCAN_eV": 1.56, "final-state_part_in_r²SCAN_eV": -2.03}], "in_r²SCAN": {"bader_charge_without_and_with_the_hole_e": [0.03, -1.09], "species'_gain_of_bader_electrons_with_the_hole": 0.68, "range_of_the_like_atoms'_initial-state_shifts_from_this_one_eV": [0.0, 0.3], "correction_for_the_hole's_images_already_included_eV": -0.03}}, {"line": "C 1s", "atom": "C8", "which_is": "C in Ru(EtCp)2, bonded to 3 H and C", "atoms_like_it_with_itself": 2, "bond_lengths_ang": {"H": [1.09, 1.09, 1.1], "C": [1.52]}, "height_over_the_clean_face's_outermost_heavy_atom_ang": 3.7, "binding_energy_eV": {"r²SCAN": 284.89, "RPBE": 284.89, "PBEsol": 284.77}, "shifts": [{"from": "free Ru(EtCp)2's C bonded to 3 H and C", "eV": {"r²SCAN": -0.25, "RPBE": -0.36, "PBEsol": -0.23}, "initial-state_part_in_r²SCAN_eV": 1.52, "final-state_part_in_r²SCAN_eV": -1.77}], "in_r²SCAN": {"bader_charge_without_and_with_the_hole_e": [-0.04, -1.14], "species'_gain_of_bader_electrons_with_the_hole": 0.64, "range_of_the_like_atoms'_initial-state_shifts_from_this_one_eV": [0.0, 0.21], "correction_for_the_hole's_images_already_included_eV": -0.07}}, {"line": "Rh 3d5/2", "atom": "Rh9", "which_is": "surface Rh bonded to 9 Rh, and to C and Ru of the species", "atoms_like_it_with_itself": 1, "bond_lengths_ang": {"Rh": "2.66 to 2.80", "species C": [2.07], "species Ru": [2.68]}, "height_over_the_clean_face's_outermost_heavy_atom_ang": 0.2, "binding_energy_eV": {"r²SCAN": 307.19, "RPBE": 307.18, "PBEsol": 307.17}, "shifts": [{"from": "the substrate's own line", "eV": {"r²SCAN": -0.03, "RPBE": -0.04, "PBEsol": -0.05}, "initial-state_part_in_r²SCAN_eV": -0.22, "final-state_part_in_r²SCAN_eV": 0.19}], "in_r²SCAN": {"bader_charge_without_and_with_the_hole_e": [0.03, -0.09], "correction_for_the_hole's_images_already_included_eV": 0.0}}, {"line": "Rh 3d5/2", "atom": "Rh10", "which_is": "surface Rh bonded to 9 Rh, and to 2 C of the species", "atoms_like_it_with_itself": 2, "bond_lengths_ang": {"Rh": "2.68 to 2.81", "species C": [2.15, 2.19]}, "height_over_the_clean_face's_outermost_heavy_atom_ang": 0.2, "binding_energy_eV": {"r²SCAN": 307.19, "RPBE": 307.17, "PBEsol": 307.15}, "shifts": [{"from": "the substrate's own line", "eV": {"r²SCAN": -0.03, "RPBE": -0.05, "PBEsol": -0.07}, "initial-state_part_in_r²SCAN_eV": -0.29, "final-state_part_in_r²SCAN_eV": 0.26}], "in_r²SCAN": {"bader_charge_without_and_with_the_hole_e": [0.06, -0.06], "correction_for_the_hole's_images_already_included_eV": 0.0}}, {"line": "Rh 3d5/2", "atom": "Rh11", "which_is": "surface Rh bonded to 9 Rh, and to Ru of the species", "atoms_like_it_with_itself": 2, "bond_lengths_ang": {"Rh": "2.63 to 2.74", "species Ru": [2.62]}, "height_over_the_clean_face's_outermost_heavy_atom_ang": 0.0, "binding_energy_eV": {"r²SCAN": 306.9, "RPBE": 306.9, "PBEsol": 306.91}, "shifts": [{"from": "the substrate's own line", "eV": {"r²SCAN": -0.32, "RPBE": -0.32, "PBEsol": -0.31}, "initial-state_part_in_r²SCAN_eV": -0.38, "final-state_part_in_r²SCAN_eV": 0.06}], "in_r²SCAN": {"bader_charge_without_and_with_the_hole_e": [-0.1, -0.21], "range_of_the_like_atoms'_initial-state_shifts_from_this_one_eV": [0.0, 0.07], "correction_for_the_hole's_images_already_included_eV": 0.0}}], "agreement_of_the_functionals": {"shifts_whose_sign_they_agree_on": 7, "shifts_whose_sign_they_disagree_on": 0, "other_shifts_within_0.1_eV_of_zero_in_one_or_more": 4, "their_mean_span": "0.15 eV, or 44% of the shifts' mean size"}, "clean_face's_top_atoms'_binding_energies_in_r²SCAN_eV": ["Rh bonded to 9 Rh, 0.0 Å deep: 306.79", "Rh bonded to 12 Rh, 2.2 Å deep: 307.41"], "structure": {"about": "In Å, with z along the outward normal. The atoms with lines are numbered, and the rest of the species and the slab's nearest atoms follow.", "cell_ang": [[10.714, 0.0, 0.0], [-5.357, 9.279, 0.0], [0.0, 0.0, 23.0]], "atoms": ["Ru1 0.00 0.00 0.00", "C2 -2.22 1.17 -0.07", "C3 -3.61 0.62 -0.05", "C4 -3.76 2.99 0.03", "C5 0.62 -1.46 1.48", "C6 0.86 0.83 1.86", "C7 -4.30 4.18 0.76", "C8 1.26 3.32 1.54", "Rh9 -1.56 0.85 -2.01", "Rh10 -2.95 3.23 -1.99", "Rh11 -0.27 -1.47 -2.15", "C -4.52 1.72 -0.03", "C -4.33 3.93 2.27", "C -2.37 2.64 -0.01", "H -5.54 1.66 0.35", "H -3.67 5.05 0.54", "H -5.30 4.43 0.40", "H -4.96 3.07 2.51", "H -4.71 4.79 2.81", "H -3.32 3.71 2.65", "H -1.58 3.27 0.39", "H -1.59 0.72 0.75", "H -3.82 -0.37 0.34", "C 1.90 0.40 0.98", "C 0.64 2.21 2.39", "C 0.07 -0.33 2.16", "C 1.77 -1.01 0.76", "H 2.65 1.03 0.54", "H -0.44 2.38 2.50", "H 1.05 2.26 3.41", "H 0.90 3.27 0.51", "H 2.35 3.23 1.50", "H 1.02 4.30 1.94", "H -0.82 -0.34 2.77", "H 0.23 -2.47 1.50", "H 2.46 -1.63 0.20", "Rh -4.32 0.87 -2.04", "Rh 2.41 -1.45 -2.19", "Rh 1.11 0.89 -2.18", "Rh 1.06 -3.74 -2.21", "Rh -1.61 -3.76 -2.20", "Rh -1.60 -0.66 -4.32", "Rh -1.60 5.53 -2.19", "Rh -0.26 -3.00 -4.36", "Rh -2.96 -1.48 -2.19", "Rh 1.07 -0.67 -4.35", "Rh -0.25 3.22 -2.19", "Rh -5.67 3.22 -2.20", "Rh -0.27 1.64 -4.33", "Rh -4.26 3.95 -4.33", "Rh -1.61 3.95 -4.32", "Rh -2.93 1.64 -4.32", "Rh 3.72 0.87 -2.21", "Rh -8.31 3.20 -2.20", "Rh -0.28 7.82 -2.19", "Rh -4.28 -3.77 -2.19"]}, "run_times": ["the ground state of a slab in VASP, in PBEsol and then RPBE and then r²SCAN (97 atoms): 2,094 s on 16 vCPUs (AMD EPYC).", "a core hole of a slab in VASP, in PBEsol and then RPBE and then r²SCAN, 11 runs (97 atoms): 1,529 to 3,581 s each on 16 vCPUs (AMD EPYC, Intel Xeon)."]}